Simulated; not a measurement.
{"formula": "CaMg9Ni3", "space_group": "C2/m", "property": "plasma frequency and Fermi velocity", "method": {"name": "r²SCAN", "program": "The DFT code and BoltzTraP2 26.3.1", "known_error": "In our tests on 28 metals, its plasma frequencies missed the measured ones by 13% in the median and were mostly too high, most of all in the magnets Fe and FeSn, at 1.7 and 2.6 times the measured."}, "notes": ["BoltzTraP2 interpolated the bands from 5141 irreducible k-points. The sums over the Fermi surface are at 300 K, without spin–orbit coupling. The plasma frequency is Drude's, unscreened. All electrons are taken to have one mean free path λ, which isn't calculated. Correlations that make electrons heavier are left out."], "values": {"plasma_frequency_eV": 4.38, "rms_fermi_velocity_1e5_m_per_s": 5.6, "resistivity_times_mean_free_path_1e-16_ohm_m2": 15.3, "lowest_plasma_frequency_eV": 3.92, "highest_plasma_frequency_eV": 5.02, "resistivity_times_mean_free_path_along_best_axis_1e-16_ohm_m2": 12.5, "resistivity_times_mean_free_path_along_worst_axis_1e-16_ohm_m2": 18.3}, "structure": {"cell": {"a": 5.439, "b": 13.902, "c": 7.06, "beta": 110.87}, "sites": [["Ca", "2a", 0, 0, 0], ["Mg", "2c", 0, 0, 0.5], ["Mg", "8j", 0.0855, 0.3858, 0.2158], ["Mg", "8j", 0.1521, 0.1796, 0.3207], ["Ni", "2d", 0, 0.5, 0.5], ["Ni", "4e", 0.25, 0.25, 0]], "relaxed_in": "r²SCAN", "starting_structure": "a calculated one from the Alexandria database"}, "ground_state": {"method": "r²SCAN", "program": "dft", "energy_above_hull_meV_per_atom": 66, "magnetic_order": "none"}, "notes_on_the_results": {"notes": ["The plasma frequency is 5.02 eV at 7° from the normal to the ab plane, 4.13 along b and 3.92 at 7° from a, with a root mean square of 4.38. On their own k-mesh, these sums have 0.45 states per eV and atom at the Fermi level.", "The resistivity times λ is 12.5 × 10⁻¹⁶ Ω m² at 6° from the normal to the ab plane, 16.3 along b and 18.3 at 6° from a, with a harmonic mean of 15.3."]}, "run_times": {"this_property": ["r²SCAN single point with band energies, 13 runs (13 atoms, 192 k-points): from 14 s (bands at 114 k-points) to 49 s (bands at 1,285 k-points) on 16 vCPUs (AMD EPYC), summing to 5.9 min.", "BoltzTraP2, band interpolation and Boltzmann transport, 4 runs (13 atoms, 9 bands): from 3 s (114 irreducible k-points) to 17 s (1,845 irreducible k-points) on 4 vCPUs (Intel Xeon), summing to 30 s.", "BoltzTraP2, band interpolation and Boltzmann transport (13 atoms, 9 bands, 5,141 irreducible k-points): 99 s on 32 vCPUs (AMD EPYC).", "Together these used 2.5 vCPU-hours."]}}